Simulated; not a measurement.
{"title": "Dissociative adsorption, on bare Co(0001): TaCl₅ dissociates at its bond to Cl", "sort": "dissociative adsorption", "process": "Steps of this sort occur in chemical vapour and atomic layer deposition. These molecules and this surface are one of many combinations that were calculated for comparison, and need not be a working process.", "equation": "TaCl₅ → TaCl₄* + Cl*", "notation": "A star marks what is bound to the surface.", "surface": "bare Co(0001)", "molecules": ["TaCl₅, tantalum pentachloride"], "series": [{"series": "on several surfaces: TaCl₅ dissociates at its bond to Cl", "what_changes": "the surface", "here": "bare Co(0001)"}, {"series": "on bare Co(0001): MCl₅ dissociates at its bond to Cl", "what_changes": "the central atom M", "here": "Ta"}, {"series": "on bare Co(0001): TaL₅ dissociates at its bond to L", "what_changes": "the ligand L", "here": "Cl"}], "method": {"slab": "The slab was cut from the bulk crystal, with 4 atomic layers. The lowest 2 are held at the bulk's places. The cell has r²SCAN+rVV10's own lattice constants. For this record DFT relaxed all but the 32 held atoms of the slab's 64 (Co₆₄), in a periodic cell of 9.85 by 9.85 Å at 120° (0.84 nm²) that is 22.5 Å high.", "dft": "Plane-wave PAW DFT in our DFT code, with a cutoff of 510 eV (around which the plane waves fade out), a 3×3 mesh of k-points shifted from Γ by 0.5 and 0.5 of a step, Gaussian smearing of 0.2 eV and a dipole correction. Each gas is one molecule in a box, at the same cutoff. Structures were converged on r²SCAN+rVV10's own forces, to 0.03 eV/Å unless a doubt says otherwise, by our optimiser, in which a learned potential only chooses the next point. Each energy is then a single point with a search for lower electronic states, magnetic ones included. That search keeps the metal's magnetic order.", "search": "Paths were searched with the potential PET-OMat (PET-OMat-S 1.0, learned from PBE with spin), with D3(BJ) added. From 6 choices of reacting atoms it relaxed 216 poses with the bonds half made, tried to climb from 32 of them to saddles, and drove the bonds from 20 other starts, and found 45 paths, repeats included. The choices were of these sorts: over one Co atom; with the molecule's Ta brought to a Co atom bonded to nine Co, and its Cl to a Co atom bonded to nine Co; with only the ligand brought to a Co atom bonded to nine Co. A second learned potential made 184 further searches for saddles and relaxed 200 poses of the adsorbed gas. 10 of the lowest paths were then tried in DFT. The record gives one that runs downhill from the gas if there is one, and otherwise the lowest, preferring those without side reactions. Each saddle has a negative curvature in DFT, and was followed down on both sides. A lower path, or another reaction altogether, may exist. Any barrier between the gas and the path's start wasn't searched for in DFT.", "zero_point_terms": "They are harmonic, from the vibrations of 7 atoms at and around the reacting bonds, with all the others held. Each is for r²SCAN+rVV10's own states, and needn't suit a method whose value is between others."}, "known_errors": ["This sort of step missed our check against measurements. Against 10 barriers from the gas to the dissociation of H₂, CH₄ and NH₃ on elemental metals, derived from experiments, r²SCAN+rVV10 was off by 0.34 eV on average (55% of their mean size), and too low in 9. Of 24 differences over 0.3 eV between those cases, r²SCAN+rVV10 had the right sign in 24, and was off by 0.26 eV (35%) on average. Most of the references are for a rigid face, where ours relaxes. That of H₂ on Ru is on the way in from the gas, where ours is a later saddle. No precursor was checked.", "In 97 random steps of this kind, searched with one potential, a second search with twice the tries found a path more than 0.1 eV lower, or one with no barrier, in 16, where barriers averaged 0.9 eV. Three slower ones hadn't ended, and neither search can find a mechanism that wasn't among its routes.", "On our structures, mostly of non-metals, VASP's single points repeated 133 of r²SCAN+rVV10's barriers to 0.008 eV on average (1% of their mean size), and 159 reaction energies to 0.012 eV (1%). A finer k-mesh moved such values by under 0.01 eV on average (under 1%), and by 0.17 eV at most.", "Energies are electronic ones, extrapolated to no smearing, with no zero-point, thermal or entropy terms and no spin–orbit coupling. They hold for this slab and coverage, and the slab's size wasn't varied for this case."], "reacting_bonds": {"site_and_mechanism": "with only the ligand brought to a Co atom bonded to nine Co (as the search began, since a pair that it drew together doesn't meet on the path)", "bonds_to_break": ["Ta65–Cl66"], "pairs_that_the_search_drew_together": ["Cl66–Co52"]}, "outcome": "One saddle was found on the path.", "values": [{"quantity": "barrier", "definition": "The energy of the saddle less that of the path's start.", "eV": {"r²SCAN+rVV10": 0.03, "rev-vdW-DF2": 0.09, "RPBE": 0.08}, "agreement": "The slab's 2 methods with dispersion span 0.06 eV.", "zero_point_term_to_add_eV": {"r²SCAN+rVV10": -0.01}}, {"quantity": "saddle's energy from the gas", "definition": "The energy of the saddle less that of the reactants apart. It's negative where the saddle lies below the gas's level.", "eV": {"r²SCAN+rVV10": -3.0, "rev-vdW-DF2": -2.57, "RPBE": -0.45}, "zero_point_term_to_add_eV": {"r²SCAN+rVV10": 0.0}}, {"quantity": "reverse barrier", "definition": "The energy of the saddle less that of the path's end.", "eV": {"r²SCAN+rVV10": 0.33, "rev-vdW-DF2": 0.37, "RPBE": 0.31}, "agreement": "The slab's 2 methods with dispersion span 0.04 eV, or 12% of r²SCAN+rVV10's value.", "zero_point_term_to_add_eV": {"r²SCAN+rVV10": 0.0}}, {"quantity": "adsorption energy", "definition": "The energy of the path's start less that of the reactants apart. It's negative where the gas binds, before it reacts. Only places near the reacting sites were searched.", "eV": {"r²SCAN+rVV10": -3.03, "rev-vdW-DF2": -2.66, "RPBE": -0.53}, "zero_point_term_to_add_eV": {"r²SCAN+rVV10": 0.01}}, {"quantity": "reaction energy", "definition": "The energy of the path's end less that of the reactants apart. It's negative where the step releases energy. The product is the minimum in which this path ends, and may not be the lowest.", "eV": {"r²SCAN+rVV10": -3.33, "rev-vdW-DF2": -2.94, "RPBE": -0.76}, "zero_point_term_to_add_eV": {"r²SCAN+rVV10": 0.01}}, {"quantity": "reaction energy to the lowest product found", "definition": "The same equation's energy, to the lowest product of a separate search over sites and conformers, which a learned potential proposed and DFT relaxed. No path to that product was calculated. This case's series take this value. Its route or site, before it relaxed: with only the ligand brought to a Co atom bonded to nine Co. In it Cl67 is bonded to Co52, Co53 and Co56.", "eV": {"r²SCAN+rVV10": -3.64, "rev-vdW-DF2": -3.16, "RPBE": -0.84}}], "rate_constants": {"about": "log₁₀ of rates in s⁻¹ over one saddle at one site, by harmonic transition-state theory. Each takes its method's energies, and r²SCAN+rVV10's quantum vibrations of the atoms that the zero-point terms cover, with those under 50 cm⁻¹ raised to that. The spread is that of the methods with dispersion. It isn't the whole error, since tunnelling, other paths, anharmonic motion and the other atoms' entropy are left out. None is given where a barrier is too low for the theory, or from a molecule that the method binds by under 3kT. They haven't been checked against measurements, and aren't rates of growth or etching.", "tables": [{"of": "From the path's start over the saddle. The molecule can desorb instead, so this doesn't rank gases by how readily they react.", "rates": [{"celsius": 100, "log10_per_second": {"r²SCAN+rVV10": null, "rev-vdW-DF2": 11.2, "RPBE": 11.3}}, {"celsius": 200, "log10_per_second": {"r²SCAN+rVV10": null, "rev-vdW-DF2": 11.5, "RPBE": 11.6}}, {"celsius": 300, "log10_per_second": {"r²SCAN+rVV10": null, "rev-vdW-DF2": 11.7, "RPBE": 11.7}}, {"celsius": 400, "log10_per_second": {"r²SCAN+rVV10": null, "rev-vdW-DF2": 11.8, "RPBE": 11.8}}]}, {"of": "Backwards from the path's end over the saddle.", "rates": [{"celsius": 100, "log10_per_second": {"r²SCAN+rVV10": 7.8, "rev-vdW-DF2": 7.3, "RPBE": 8.1}, "spread_in_decades": 0.5}, {"celsius": 200, "log10_per_second": {"r²SCAN+rVV10": 8.8, "rev-vdW-DF2": 8.4, "RPBE": 9.0}, "spread_in_decades": 0.4}, {"celsius": 300, "log10_per_second": {"r²SCAN+rVV10": 9.4, "rev-vdW-DF2": 9.1, "RPBE": 9.6}, "spread_in_decades": 0.3}, {"celsius": 400, "log10_per_second": {"r²SCAN+rVV10": 9.8, "rev-vdW-DF2": 9.5, "RPBE": 10.0}, "spread_in_decades": 0.3}]}]}, "notes": ["In the potential, 1 of the 45 paths that were found reached the product with no saddle."], "states": {"about": "All of these are r²SCAN+rVV10's, unless a key names another method. An atom's number is its place in the cell, and a bonded neighbour is any atom within about 1.3 times the sum of the covalent radii, which at a saddle can be a mere contact. Energies count from the surface before the step, with any arriving gas far away. An imaginary wavenumber is from DFT's curvature along a direction that the optimiser's model gave, so its size is a lower limit. Atoms' moments are Hirshfeld's. Where a molecule has no bound empty level, its LUMO is a state of its box. A d band's centre is taken from 10 eV below the Fermi level to 5 eV above. The dipole is the whole cell's, and is positive where its positive end is on top.", "in_order": [{"state": "the surface before the step", "is": "a minimum", "bonded_neighbours_Å": {"Co52": "9 Co at 2.39 to 2.46"}, "bader_charges_e": {"Co52": -0.02}, "moments_muB": {"cell": 114.57, "Co52": 1.8}, "work_function_eV": 5.11, "d_band_centres_from_the_fermi_level_eV": {"Co52": -1.72}, "cell's_moment_by_method_muB": {"r²SCAN+rVV10": 114.6, "rev-vdW-DF2": 106.6, "RPBE": 107.5}, "dipole_e_Å": 0.02}, {"state": "the arriving gas", "is": "a molecule of TaCl₅", "lengths_Å": {"Ta65–Cl66": 2.27}, "bonded_neighbours_Å": {"Ta65": "Cl66 2.27, Cl68 2.27, Cl67 2.27, Cl70 2.32, Cl69 2.32", "Cl66": "Ta65 2.27"}, "bader_charges_e": {"Ta65": 2.56, "Cl66": -0.5}, "homo_lumo_gap_eV": {"r²SCAN+rVV10": 3.79}}, {"state": "the path's start", "is": "a minimum", "energy_eV": -3.03, "lengths_Å": {"Ta65–Cl66": 2.57, "Cl66–Co52": 3.14}, "bonded_neighbours_Å": {"Co52": "9 Co at 2.31 to 2.50, Ta65 2.41", "Ta65": "Cl67 2.36, Cl68 2.40, Cl70 2.41, Cl69 2.56, Cl66 2.57, Co52 2.41, Co53 2.77, Co49 2.79", "Cl66": "Co56 2.41, Co51 2.42, Ta65 2.57"}, "bader_charges_e": {"Co52": -0.25, "Ta65": 2.04, "Cl66": -0.59, "sum over the atoms from the gas": -0.84}, "moments_muB": {"cell": 114.13, "Co52": 1.45, "Ta65": -0.59, "Cl66": 0.02}, "work_function_eV": 5.51, "dipole_e_Å": -0.16, "other_bonds_since_the_reactants": "Co49–Ta65, Co49–Cl68, Co51–Cl66, Co52–Ta65, Co53–Ta65, Co53–Cl70, Co56–Cl66, Co63–Cl69 and 1 more formed"}, {"state": "the saddle", "is": "a saddle", "energy_eV": -3.0, "lengths_Å": {"Ta65–Cl66": 2.86, "Cl66–Co52": 3.34}, "imaginary_wavenumber_per_cm": 76, "bonded_neighbours_Å": {"Co52": "9 Co at 2.32 to 2.51, Ta65 2.36", "Ta65": "Cl67 2.35, Cl68 2.36, Cl70 2.40, Cl69 2.58, Cl66 2.86, Co52 2.36, Co53 2.81, Co49 2.86", "Cl66": "Co56 2.36, Co51 2.38, Co55 2.62, Ta65 2.86"}, "bader_charges_e": {"Co52": -0.33, "Ta65": 2.02, "Cl66": -0.59, "sum over the atoms from the gas": -0.85}, "moments_muB": {"cell": 114.3, "Co52": 1.38, "Ta65": -0.54, "Cl66": 0.06}, "work_function_eV": 5.35, "dipole_e_Å": -0.09, "other_bonds_since_the_reactants": "Co49–Ta65, Co49–Cl68, Co51–Cl66, Co52–Ta65, Co53–Ta65, Co53–Cl70, Co55–Cl66, Co56–Cl66 and 2 more formed"}, {"state": "the path's end", "is": "a minimum", "energy_eV": -3.33, "lengths_Å": {"Ta65–Cl66": 4.02, "Cl66–Co52": 3.63}, "bonded_neighbours_Å": {"Co52": "Ta65 2.35, 9 Co at 2.39 to 2.51", "Ta65": "Cl67 2.30, Cl70 2.40, Cl69 2.43, Cl68 2.50, Co52 2.35, Co49 2.65, Co64 2.88, Co53 3.03", "Cl66": "Co55 2.26, Co56 2.37, Co51 2.40"}, "bader_charges_e": {"Co52": -0.32, "Ta65": 1.91, "Cl66": -0.55, "sum over the atoms from the gas": -0.96}, "moments_muB": {"cell": 114.47, "Co52": 1.32, "Ta65": -0.42, "Cl66": 0.1}, "work_function_eV": 5.09, "dipole_e_Å": 0.03, "other_bonds_since_the_reactants": "Co49–Ta65, Co49–Cl68, Co50–Cl68, Co51–Cl66, Co52–Ta65, Co53–Ta65, Co53–Cl70, Co55–Cl66 and 3 more formed"}]}, "structures": {"about": "Positions in Å of the reacting groups and the atoms that hold them, with the vacuum along +z. The slab is periodic in its plane, so two bonded atoms may be printed a cell apart. The minima and saddles are r²SCAN+rVV10's.", "the path's start": "Co49 -3.71 9.27 12.12; Co50 -4.94 11.39 11.96; Co51 -1.25 4.99 12.05; Co52 -2.47 7.11 11.85; Co53 -1.22 9.26 12.11; Co55 1.25 4.97 11.96; Co56 -0.01 7.10 12.08; Co63 -3.69 4.99 12.05; Co64 -4.92 7.09 12.08; Ta65 -2.44 7.84 14.15; Cl66 -0.61 6.03 14.15; Cl67 -2.42 7.41 16.47; Cl68 -4.13 9.52 14.44; Cl69 -4.28 6.06 14.16; Cl70 -0.73 9.51 14.42", "the saddle": "Co49 -3.71 9.26 12.13; Co50 -4.94 11.38 11.96; Co51 -1.26 4.97 12.04; Co52 -2.46 7.10 11.85; Co53 -1.21 9.25 12.12; Co55 1.24 4.97 12.02; Co56 0.00 7.12 12.04; Co63 -3.68 4.99 12.07; Co64 -4.93 7.09 12.08; Ta65 -2.40 7.70 14.14; Cl66 -0.24 5.84 14.00; Cl67 -2.19 6.97 16.35; Cl68 -4.02 9.38 14.51; Cl69 -4.36 6.02 14.15; Cl70 -0.68 9.34 14.44", "the path's end": "Co49 -3.72 9.29 11.98; Co50 -4.93 11.38 11.99; Co51 -1.24 4.97 12.08; Co52 -2.49 7.10 11.99; Co53 -1.23 9.23 12.14; Co55 1.29 4.95 11.99; Co56 0.00 7.12 12.06; Co63 -3.67 4.99 11.97; Co64 -4.96 7.10 12.10; Ta65 -3.07 7.88 14.13; Cl66 0.23 5.61 13.87; Cl67 -2.44 6.27 15.64; Cl68 -4.22 10.11 14.20; Cl69 -5.35 7.10 14.45; Cl70 -1.12 9.20 14.58"}, "run_times": ["search for the step's paths with the learned potential PET-OMat and D3(BJ) (70 atoms): 1,596 s on 16 vCPUs (AMD EPYC).", "first guesses at the step's saddles with the learned potential PET-OMat and D3(BJ) (70 atoms): 193 s on 16 vCPUs (AMD EPYC).", "searches for saddles and their ends with a learned potential, and not DFT, 3 runs (70 atoms): 32 to 101 s each on one shared H100.", "turning groups about their bonds, with no energies: 2 s on 4 vCPUs (Intel Xeon).", "relaxations with a learned potential, and not DFT, 2 runs (70 atoms): 43 to 68 s each on one shared H100.", "checks of the proposed structures with the learned potential PET-OMat and D3(BJ), 2 runs (70 atoms): 11 to 51 s each on 8 vCPUs (AMD EPYC).", "r²SCAN+rVV10 relaxation in our DFT code, with the learned potential PET-OMat choosing the steps, 9 runs (64 to 70 atoms): 391 to 882 s each on 16 vCPUs (AMD EPYC, Intel Xeon).", "r²SCAN+rVV10 single point in our DFT code, with a search for lower electronic states, 12 runs (64 to 70 atoms): 334 to 1,062 s each on 16 vCPUs (AMD EPYC, AMD EPYC 9755, Intel Xeon).", "r²SCAN+rVV10 relaxation of a molecule in our DFT code, with the learned potential PET-MAD choosing the steps (6 atoms): 18 s on 8 vCPUs (AMD EPYC).", "r²SCAN+rVV10 single point of a molecule in our DFT code, with a search for lower electronic states (6 atoms): 31 s on 8 vCPUs (AMD EPYC).", "r²SCAN+rVV10 search for saddles and their ends in our DFT code, with the learned potential PET-OMat choosing the steps (70 atoms): 23,878 s on 16 vCPUs (Intel Xeon).", "search for the lowest product with the learned potential PET-OMat and D3(BJ) (70 atoms): 191 s on 16 vCPUs (AMD EPYC).", "rev-vdW-DF2 single point in our DFT code, with a search for lower electronic states, 2 runs (64 to 70 atoms): 248 to 274 s each on 16 vCPUs (AMD EPYC).", "RPBE single point in our DFT code, with a search for lower electronic states, 2 runs (64 to 70 atoms): 241 to 365 s each on 16 vCPUs (AMD EPYC, Intel Xeon).", "rev-vdW-DF2 single point of a molecule in our DFT code, with a search for lower electronic states (6 atoms): 35 s on 8 vCPUs (AMD EPYC 9755).", "RPBE single point of a molecule in our DFT code, with a search for lower electronic states (6 atoms): 20 s on 8 vCPUs (AMD EPYC 9755).", "rev-vdW-DF2 single points on 3 structures in our DFT code, with a search for lower electronic states (70 atoms): 894 s on 16 vCPUs (Intel Xeon).", "RPBE single points on 3 structures in our DFT code, with a search for lower electronic states (70 atoms): 582 s on 16 vCPUs (Intel Xeon).", "r²SCAN+rVV10 force constants by finite differences in our DFT code, 4 runs (64 to 70 atoms): 539 to 5,336 s each on 16 vCPUs (AMD EPYC, Intel Xeon).", "r²SCAN+rVV10 force constants by finite differences in our DFT code (6 atoms): 255 s on 8 vCPUs (AMD EPYC 9755)."]}